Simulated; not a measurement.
{"formula": "HgCd3O4", "space_group": "Pmn2_1", "property": "Seebeck coefficient against doping and temperature", "of": {"carriers": "holes"}, "method": {"name": "Boltzmann equation at a constant relaxation time, on HSE06's bands with spin–orbit coupling, as our own script fitted them to its levels and r²SCAN's", "program": "The DFT code and BoltzTraP2 26.3.1", "known_error": "In our tests on five undoped semimetals at 300 K, it had the wrong sign in two, and missed the measured coefficients by 8 to 79 μV/K, while it gave another, Fe₂VAl, a false gap of about 1 eV. In later tests with the DFT code on ScAs and WSi₂, whose bands overlap by over 1 eV, it had the right signs, and missed their small coefficients by up to 7 μV/K. In our tests on 16 doped crystals with gaps under 1 eV in r²SCAN, it missed 66 measured coefficients by 20 μV/K in the median, and nine in ten by under 70."}, "notes": ["BoltzTraP2 interpolated the bands from 126 k-points that symmetry leaves distinct, and misses further points near the edges by about 1 meV.", "The undoped values hang on the gap, and the coefficient above all on the assumption that electrons and holes have the same relaxation time. At 300 K they hold only for a perfect crystal, since a real one's defects can outnumber so few carriers. At 300 K the coefficient can be tens of μV/K off, since the sums count no state over 18 kT from the Fermi level.", "Each mass is that of one parabolic band with as many holes and the same conductivity or Seebeck coefficient. Those are of the holes alone, and count the undoped crystal's own among them.", "The values without an axis are for grains of all orientations side by side.", "While one sign of carrier conducts, the coefficient depends on how the relaxation time changes with energy, and not on its length. The second set of values has scattering in proportion to the density of states, which in doped crystals missed measurements by more, nearly always falling short, and sometimes had the wrong sign.", "Doping only moves the Fermi level in the static crystal's bands, which is crude at 10²¹ per cm³. Phonon drag and polarons are left out, and whether the crystal can be so doped or so heated isn't calculated."], "caution": "Some of these results are doubtful; see the notes after them.", "structure": {"cell": {"a": 7.36, "b": 6.37, "c": 5.66}, "sites": [["Hg", "2a", 0, 0.1674, 0], ["Cd", "2a", 0, 0.835, 0.4926], ["Cd", "4b", 0.2489, 0.3326, 0.4929], ["O", "2a", 0, 0.1661, 0.589], ["O", "2a", 0, 0.8243, 0.1002], ["O", "4b", 0.2434, 0.6626, 0.6007]], "relaxed_in": "r²SCAN", "starting_structure": "a calculated one from the Alexandria database"}, "values": {"net_doping_per_cm3": [1e+18, 1e+19, 1e+20, 1e+21], "seebeck_coefficient_microvolt_per_K": {"300 K": [543, 351, 184, 71], "600 K": [534, 474, 285, 126], "900 K": [-210, 369, 342, 166]}, "seebeck_coefficient_with_scattering_by_density_of_states_microvolt_per_K": {"300 K": [392, 203, 83, 31], "600 K": [-423, 298, 175, 62], "900 K": [-313, -372, 156, 91]}, "seebeck_coefficient_by_axis_microvolt_per_K": {"a": {"300 K": [546, 352, 180, 70], "600 K": [544, 470, 281, 123], "900 K": [-194, 378, 338, 160]}, "b": {"300 K": [547, 354, 184, 69], "600 K": [542, 474, 285, 126], "900 K": [-197, 380, 343, 166]}, "c": {"300 K": [529, 341, 192, 75], "600 K": [500, 482, 294, 131], "900 K": [-250, 333, 351, 174]}}, "conductivity_over_relaxation_time_1e18_per_ohm_m_s": {"300 K": [0.023, 0.22, 2.0, 17], "600 K": [0.021, 0.18, 1.8, 16], "900 K": [0.19, 0.19, 1.6, 14]}, "conductivity_over_relaxation_time_by_axis_1e18_per_ohm_m_s": {"a": {"300 K": [0.029, 0.28, 2.5, 20], "600 K": [0.025, 0.23, 2.2, 19], "900 K": [0.21, 0.23, 1.9, 17]}, "b": {"300 K": [0.026, 0.26, 2.3, 19], "600 K": [0.024, 0.21, 2.1, 18], "900 K": [0.2, 0.22, 1.8, 16]}, "c": {"300 K": [0.014, 0.13, 1.1, 11], "600 K": [0.013, 0.11, 1.1, 10], "900 K": [0.15, 0.13, 1.0, 9.4]}}, "undoped_seebeck_coefficient_microvolt_per_K": {"300 K": -772, "600 K": -390, "900 K": -263}, "undoped_seebeck_coefficient_with_scattering_by_density_of_states_microvolt_per_K": {"300 K": -920, "600 K": -445, "900 K": -285}, "undoped_seebeck_coefficient_by_axis_microvolt_per_K": {"a": {"300 K": -746, "600 K": -375, "900 K": -253}, "b": {"300 K": -762, "600 K": -381, "900 K": -255}, "c": {"300 K": -822, "600 K": -422, "900 K": -288}}, "undoped_conductivity_over_relaxation_time_1e18_per_ohm_m_s": {"300 K": 3.1e-05, "600 K": 0.022, "900 K": 0.24}, "undoped_conductivity_over_relaxation_time_by_axis_1e18_per_ohm_m_s": {"a": {"300 K": 3.5e-05, "600 K": 0.024, "900 K": 0.27}, "b": {"300 K": 3.4e-05, "600 K": 0.024, "900 K": 0.26}, "c": {"300 K": 2.4e-05, "600 K": 0.017, "900 K": 0.2}}, "undoped_carriers_of_each_sign_per_cm3": {"300 K": 130000000000000.0, "600 K": 1e+17, "900 K": 1.3e+18}, "fermi_level_below_the_valence_band_top_eV": {"300 K": [-0.09, -0.03, 0.04, 0.18], "600 K": [-0.26, -0.14, -0.01, 0.16], "900 K": [-0.4, -0.27, -0.09, 0.13]}, "conductivity_mass_in_electron_masses": {"300 K": [1.2, 1.3, 1.4, 1.7], "600 K": [1.5, 1.5, 1.6, 1.8], "900 K": [1.8, 1.8, 1.8, 2.0]}, "seebeck_mass_in_electron_masses": {"300 K": [1.5, 1.5, 1.8, 2.4], "600 K": [2.0, 2.0, 2.1, 2.4], "900 K": [2.2, 2.2, 2.2, 2.4]}, "highest_power_factor_over_relaxation_time_1e10_W_per_m_K2_s": {"300 K": 8.3, "600 K": 25, "900 K": 39}, "doping_at_that_power_factor_per_cm3": {"300 K": 8e+20, "600 K": 1e+21, "900 K": 1e+21}, "seebeck_coefficient_at_that_power_factor_microvolt_per_K": {"300 K": 77, "600 K": 128, "900 K": 166}, "with_a_coefficient_of_at_least_100_microvolt_per_K": {"highest_power_factor_over_relaxation_time_1e10_W_per_m_K2_s": {"300 K": 8.2}, "doping_at_that_power_factor_per_cm3": {"300 K": 4e+20}, "seebeck_coefficient_at_that_power_factor_microvolt_per_K": {"300 K": 101}}, "gap_of_these_bands_eV": 0.56}, "ground_state": {"method": "r²SCAN", "program": "dft", "energy_above_hull_meV_per_atom": 113, "magnetic_order": "none"}, "notes_on_the_results": {"notes": ["The bands are r²SCAN's, corrected by a fit to HSE06's own levels at 62 k-points. Near the edges the fit misses a point that is left out of it by about 24 meV, on average.", "The bands have a gap of 0.56 eV, against a gap of 0.02 eV in r²SCAN with spin–orbit coupling. HSE06 was made self-consistent on a thin k-mesh, which can widen a narrow gap by about 0.05 eV.", "Within 0.3 eV of their top, the valence bands have maxima at a point near k = (0, 0.02, 0.07) (2 valleys) and at Γ (one valley, 0.26 eV lower). Here k is in the reciprocal axes of the conventional cell. Near the valence band's top the fit misses one of HSE06's own levels by 83 meV, so a valley there may be only the fit's, and the holes' masses and coefficients may be well off. Valleys with a barrier of under 15 meV between them count as one.", "If the real crystal has a gap, even HSE06 may leave it too narrow or closed, since the structure was relaxed without one, which can move the bonds that set it.", "The undoped crystal's own electrons and holes change the coefficient by 10 μV/K or more up to 10¹⁸ per cm³ at 600 K and up to 10¹⁹ at 900 K, and the second set's often at heavier doping and lower temperature too. Those values, of which some even have their sign reversed, hang on the gap, and on giving electrons and holes the same relaxation time.", "The highest power factor is sought among the dopings of 10¹⁷ to 10²¹ per cm³ that give the coefficient the carriers' own sign, and leave the Fermi level within 0.5 eV of the gap. At 900 K it is still rising at one of those limits. At 300 K its coefficient is under 100 μV/K in size, so the carriers' own conduction of heat would leave a poor thermoelectric.", "The remaining notes are on the crystal's structure and ground state.", "The ground state's bands, in r²SCAN, touch or overlap only slightly, and that functional can close a real gap."]}, "run_times": {"this_property": ["r²SCAN+SOC single point with band energies, 6 runs (16 atoms, 200 k-points): from 45 s (bands at 4 k-points) to 70 s (bands at 62 k-points) on 16 vCPUs (AMD EPYC), summing to 5.6 min.", "Gaussian-process model of a hybrid's correction to the bands, 5 runs: 2 to 3 s each on 4 vCPUs (AMD EPYC), summing to 12 s.", "HSE06+SOC single point with band energies, 9 runs (16 atoms, 3×3×3 k-mesh, bands at 6 k-points, light settings): 1.7 to 2.0 min each on 32 vCPUs (AMD EPYC), summing to 17 min.", "BoltzTraP2, band interpolation and Boltzmann transport (16 atoms, 22 bands, 126 irreducible k-points): 13 s on 4 vCPUs (AMD EPYC).", "BoltzTraP2, band interpolation and search for valleys (16 atoms, 22 bands, 126 irreducible k-points): 7 s on 4 vCPUs (AMD EPYC).", "Together these used 10 vCPU-hours."]}}